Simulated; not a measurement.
{"formula": "BaNi2Zn9", "space_group": "I4_1/amd", "property": "optical response and colour of a metal", "method": {"name": "r²SCAN", "program": "dft", "known_error": "In our tests on 21 metals, its reflectance near 633 nm missed the measured one by 4 percentage points in the median, but by 19 to 28 in copper, TiN and AuAl₂, and in an earlier test by 38 in VN."}, "notes": ["The spectrum is that of independent particles, without local fields or spin–orbit coupling. The free electrons' damping isn't calculated, but taken as 0.1 eV. The transitions between bands are smeared by 0.1 eV, and their lifetimes, which would smooth peaks and dips, are left out.", "A reflectance is a flat surface's at normal incidence, and the colour is that of its mirror reflection in daylight. They and ε are means over polarisations. The film is free-standing and has that mean ε, and the sunlight is AM1.5G. The sphere is far smaller than the wavelength, and a value for a range is a mean over photon energy.", "The lowest plasmon is taken as the first energy at which ε₁ rises through zero with an ε₂ under 2, or under 5 if that zero is sharp. The strongest peak of energy loss can lie far higher. Over 8 eV ε₁ often grazes zero, so the plasmon can be many eV wide, and another zero could have counted. Its energy hasn't been tested against measurement."], "values": {"unscreened_plasma_energy_of_free_electrons_eV": 3.21, "least_unscreened_plasma_energy_over_polarisations_eV": 3.11, "polarisation_of_plasmon_and_onset": "none, as they are those of the mean ε", "lowest_plasmon_eV": 11.79, "interband_onset_eV": null, "reflectance_percent": {"450 nm": 60, "550 nm": 61, "633 nm": 60, "650 nm": 60}, "permittivity_at_633_nm": {"ε1": -5.3, "ε2": 23}, "interband_ε2": {"0.5 eV": 118, "0.75 eV": 67, "1 eV": 38, "1.25 eV": 27, "1.5 eV": 26, "2 eV": 23, "3 eV": 13, "5 eV": 5.3}, "plasmonic_quality_−ε1/ε2_at_633_nm": 0.23, "colour_CIELAB": {"L*": 82, "a*": -1, "b*": 1, "C*": 1}, "sunlight_absorbed_by_an_opaque_piece_percent": 34, "daylight_through_a_10_nm_film_percent": 20, "width_of_hyperbolic_range_eV": 0.0, "absorption_of_a_small_sphere_in_water_um2_per_um3": {"400 to 700 nm": 15, "700 to 1350 nm": 4.7}, "mean_interband_ε2_from_800_to_2500_nm": 49}, "structure": {"origin_choice": 2, "cell": {"a": 10.509, "c": 6.865}, "sites": [["Ba", "4a", 0, 0.75, 0.125], ["Ni", "8d", 0, 0, 0.5], ["Zn", "4b", 0, 0.25, 0.375], ["Zn", "32i", 0.1244, 0.0447, 0.1996]], "relaxed_in": "r²SCAN", "starting_structure": "a calculated one from the Alexandria database"}, "ground_state": {"method": "r²SCAN", "program": "dft", "energy_above_hull_meV_per_atom": 25, "magnetic_order": "none"}, "notes_on_the_results": {"notes": ["The free electrons' plasma energy is 3.21 eV (3.1 across c and 3.4 along c). With the transitions between bands, the lowest plasmon lies at 11.79 eV, where the mean ε₁ rises through zero and ε₂, with the free electrons' part, is 0.91.", "The mean ε₂ of the transitions between bands is already over 1 at 0.3 eV, the lowest energy that is looked at, so no onset is given. A clear window, in which it stays under 1 just above the plasmon, is looked for only where the plasmon lies under 5 eV.", "At 633 nm, depending on the polarisation, it reflects 57% across c and 66% along c, a contrast of 9 points.", "The absorption of a small sphere of it in water has no strong, clear peak between 0.5 and 5 eV, but rises to 101 μm² per μm³ by 5 eV. The sphere's plasmon needs ε₁ near −3.5 and a small ε₂."]}, "run_times": {"this_property": ["r²SCAN single point with independent-particle optics (24 atoms, 160 k-points, 80-point k-mesh for the optics, 300 bands, k·p interpolation between the k-points): 4.2 min on 4 vCPUs (AMD EPYC)."]}}